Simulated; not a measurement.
{"formula": "La2ScTiO6", "space_group": "P2_1/c", "property": "orbital make-up of the electronic states", "method": {"name": "r²SCAN+U (U = 1.4 eV on Ti), with Löwdin's projections of the states", "program": "our DFT code", "known_error": "In our tests on eleven compounds of Cr to Ni, VASP's U, which acts on other orbitals than our DFT code's, gave the d states 1 to 9 points more of the valence edge, in one made the lowest empty state another band's, and moved the d states' centre up by up to 0.4 eV and the anion's p down by up to 0.6 in the five where those were compared, while another choice of orbitals often changes a share by 10 to 60% of itself."}, "notes": ["Our DFT code projects the states on free atoms' orbitals, made orthogonal by Löwdin's method, and our own script averages over energy, so counts and shares are approximate.", "A shell's centre is the mean energy of the middle 80% of its filled states, over all its element's atoms, and its marks are the means around their 10% and 90% points. Its count includes its share of the bonds, so a formally empty shell has one too.", "What a shell has below the lowest energy that is counted, as in the 2s bands of N, O and F, is left out, so its count can be short.", "Energies are from the valence-band top, and states are counted down to −12 eV. A shell may have gaps between its marks, so its centre is a mean and needn't be a level. Weight in a distant band can pull a mark far out, and the centre too.", "The U lowers the filled states of the shell that it acts on and raises the empty ones, so these figures depend on its size.", "The shares of the highest filled and the lowest empty state are means over any states that are degenerate with them. Those within 0.3 eV can differ, since a flatter band nearby can outweigh that state.", "The rest of the states lies in shells that aren't named, such as most elements' outer s, or in no orbital, as between the atoms. Most metals' empty p shells aren't projected on, so their neighbours' counts and shares take in part of that weight.", "The d shells of La and Sc are wide enough to take in part of the neighbours' states, so their weight in the filled states can be too high.", "The f shell of La is empty in the free atom, so its count is mixed in from other states, and its weight in the filled states depends much on the projection.", "r²SCAN puts the empty f levels of La too low, so their share of the lowest empty states can be too high.", "The remaining notes are on the crystal's structure and ground state.", "r²SCAN+U can choose the wrong magnetic order, or give one to a crystal that really has none.", "A U can give moments to a compound with one d electron that really has none, as it does the metal SrVO₃, and VO₂, whose ions really pair."], "caution": "The crystal's structure or ground state is in some doubt; see the notes after the results.", "values": {"filled_shells": {"La 5d": {"electrons_per_atom": 1.2, "centre_eV": -5.18, "lower_mark_eV": -6.3, "upper_mark_eV": -3.8}, "La 4f": {"electrons_per_atom": 0.2, "centre_eV": -4.21, "lower_mark_eV": -5.6, "upper_mark_eV": -2.3}, "Sc 3d": {"electrons_per_atom": 1.2, "centre_eV": -5.19, "lower_mark_eV": -6.2, "upper_mark_eV": -3.8}, "Ti 3d": {"electrons_per_atom": 2.1, "centre_eV": -3.54, "lower_mark_eV": -6.0, "upper_mark_eV": -0.1}, "O 2p": {"electrons_per_atom": 4.9, "centre_eV": -4.65, "lower_mark_eV": -6.0, "upper_mark_eV": -3.4}}, "shares_within_0.3_eV_of_the_valence_band_top_percent": {"Ti 3d": 73, "O 2p": 16, "La 4f": 3, "La 5d": 3, "Sc 3d": 3, "the rest": 2}, "shares_within_0.3_eV_of_the_conduction_band_bottom_percent": {"Ti 3d": 61, "Sc 3d": 16, "La 4f": 10, "La 5d": 6, "O 2p": 6, "the rest": 1}, "shares_of_the_highest_filled_state_percent": {"Ti 3d": 72, "O 2p": 20, "La 5d": 3, "La 4f": 2, "Sc 3d": 2, "the rest": 2}, "shares_of_the_lowest_empty_state_percent": {"Ti 3d": 58, "Sc 3d": 24, "La 5d": 10, "La 4f": 5, "O 2p": 2, "the rest": 1}, "other_spins_edge_below_the_valence_band_top_eV": 3.01, "other_spins_edge_above_the_conduction_band_bottom_eV": 0.28, "top_and_bottom_have_opposite_spins": false}, "structure": {"cell": {"a": 5.665, "b": 5.725, "c": 9.752, "beta": 124.97}, "sites": [["La", "4e", 0.2623, 0.0487, 0.7521], ["Sc", "2a", 0, 0, 0], ["Ti", "2d", 0.5, 0, 0.5], ["O", "4e", 0.162, 0.0199, 0.2539], ["O", "4e", 0.2524, 0.7006, 0.045], ["O", "4e", 0.3456, 0.2062, 0.0509]], "relaxed_in": "r²SCAN+U (U = 1.4 eV on Ti)", "starting_structure": "a calculated one from the Alexandria database"}, "ground_state": {"method": "r²SCAN+U", "program": "our DFT code", "energy_above_hull_meV_per_atom": 3, "magnetic_order": "ferromagnetic", "kind_of_order_is_decided_in_this_method": false}, "notes_on_the_results": {"notes": ["The remaining notes are on the crystal's structure and ground state.", "The magnetic order is undecided, since the lowest states are too close to rank with confidence.", "The gap depends on the order: in r²SCAN+U and on the same k-points, another state, with opposed spins and no net moment, has a gap that is 0.15 eV wider.", "The electrons with a U may settle in several states, and this is the lowest that a search found in this cell."]}, "run_times": {"this_property": ["Our DFT code, r²SCAN+U single point with density of states (20 atoms, 100 k-points, 700-point k-mesh for the density of states, spin-polarised): 1.7 min on 16 vCPUs (AMD EPYC)."]}}